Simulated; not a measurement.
{"material": "amorphous SiO₂/largely crystalline HfO₂ with an oxide layer of 50% Ca and 50% Po", "family": "dipole layers between amorphous silica and largely crystalline hafnia", "design": {"dopant": "Ca", "codopant": "Po", "share": 50}, "added_cations_1e14_per_cm2": {"Ca": 3.63, "Po": 3.63}, "method": "Learned potentials made this structure. NEP89 quenched the two films, and PET-MAD relaxed them, and then, with every mass set to 25 u, melted the middle of the stack at 5000 K, held it at 3200 K for 4.5 ps, cooled it to 1400 K in 9 ps and then to 100 K, and relaxed it. r²SCAN at 500 eV (PAW, Γ point, dipole correction) then relaxed it for up to 12 steps, towards 0.12 eV/Å. Atoms tagged 0 stayed where the potentials put them, and those tagged 2 moved as one body. The undoped stacks' and crystalline oxides' values were calculated beforehand in the DFT code, with the same PAW files. A threshold shift is the vacuum step of a blank, which is the same stack with a layer of HfO₂, less this stack's.", "check_against_measurements": "This method missed its check: for six elements, differences between mean shifts were 0.32 V off, where 0.25 was allowed and predicting no change gives 0.44. That supports a large change's direction, and not its size. The other quantities are unchecked. No measured shift was compared for Ca. No measured shift was compared for Po.", "limits": "There is no silicon channel, gate metal or fixed charge, and the layer was put at the interface by hand. The potentials have no explicit long-range electrostatics. PET-MAD's energies favour large dipoles more than r²SCAN's do, so it probably exaggerates differences between layers. The slab's free faces can set its gap. The melt's height is fixed by an assumed volume for each oxide, which the added thickness mostly repeats.", "note": "This is one small glass. Its step scatters from glass to glass by 0.6 to 1.2 V, depending on the layer, so only the mean of many is a prediction. A state's shares are as the DFT code divides it among the atoms, and another division would give other shares.", "zero_of_the_shifts": "The blank only adds HfO₂ to HfO₂, which should shift nothing, yet its vacuum step lies 0.26 ± 0.05 V from that of the stack with no layer, for an unknown cause. So the zero of these shifts is unsure by about that much, and those from the blank were mostly more negative than the measured ones.", "threshold_shift_of_all_cells_V": {"mean": -0.968, "standard_error": 0.074, "cells": 127, "mean_from_the_stack_with_no_layer": -0.707}, "r2SCAN": {"vacuum_step_hafnia_less_silica_eV": -1.442, "slab_gap_eV": 3.638, "highest_filled_state_shares": {"O": 0.88, "Si": 0.01, "Hf": 0.02, "Ca": 0.01, "Po": 0.08}, "lowest_empty_state_shares": {"O": 0.48, "Si": 0.01, "Hf": 0.03, "Ca": 0.01, "Po": 0.47}, "threshold_shift_V": 0.425, "largest_force_left_eV_per_angstrom": 0.818, "dopants": {"Ca": {"effective_coordination_number": 5.45, "oxygen_bond_angstrom": 2.326, "share_of_its_oxygens_on_Si": 0.33, "share_of_its_oxygens_on_Hf": 0.57}, "Po": {"effective_coordination_number": 3.9, "oxygen_bond_angstrom": 2.077, "share_of_its_oxygens_on_Si": 0.38, "share_of_its_oxygens_on_Hf": 0.5}}, "Si_O_Si_bridges": 44, "oxygens_on_one_Si": 8, "O_O_bonds": 0}, "structure_from_the_learned_potentials": {"cell_angstrom": [10.5, 10.5, 29.0], "elements": "O Si O O O Si Si Si Si O O Si O O O O Si O O O O O O Si O Si O O O O O Si O O O O Si O O Si O O Si O Si Si O O O Si Si Si Si O Si Si O Si O O O Si Si O O O O O O O O O O Hf O O O Hf Hf Hf O O O Hf O O O O Hf Hf Hf Hf O Hf Hf O O O O O Hf Hf O O O Hf Hf Hf O O O O O O O Hf O O O O O O O Hf O O Hf Hf Hf O O Hf O O O O Hf O O O O O O Hf O O Ca O O Ca Ca Po Ca O O O O O O Po Po O O Po", "tags": "10011101111111000001100011010111011110101011100001010001110100000111000122221112212121111111212211222121222122221112111221121212211122112211221211111111111111111111", "positions_angstrom": [[4.25, 9.957, 11.948], [4.524, 10.298, 5.778], [1.972, 4.996, 6.324], [3.173, 0.052, 9.664], [1.742, 3.979, 10.478], [4.327, 2.689, 12.043], [3.104, 3.962, 6.895], [9.739, 1.187, 12.627], [5.469, 9.174, 11.262], [0.736, 8.22, 10.499], [3.371, 10.148, 14.949], [1.272, 8.515, 12.014], [3.06, 1.732, 11.8], [7.444, 3.102, 10.384], [4.598, 0.019, 7.416], [3.506, 0.895, 5.115], [0.924, 6.164, 6.79], [7.426, 4.479, 6.172], [9.435, 8.549, 8.488], [9.984, 4.425, 11.876], [6.765, 9.998, 11.754], [1.912, 10.171, 6.72], [0.801, 6.593, 8.359], [9.848, 1.529, 6.123], [8.778, 3.773, 16.029], [8.23, 6.61, 11.111], [3.828, 8.836, 5.554], [8.326, 2.019, 12.638], [4.62, 3.964, 6.227], [1.629, 3.67, 13.182], [3.472, 6.116, 10.407], [10.36, 7.459, 9.362], [3.237, 8.404, 8.073], [5.704, 1.852, 11.872], [2.684, 7.69, 12.267], [0.298, 1.961, 11.688], [2.995, 0.217, 11.274], [7.57, 10.186, 7.372], [5.073, 8.024, 16.467], [2.565, 8.672, 6.598], [8.058, 8.204, 10.754], [9.697, 3.078, 6.529], [7.062, 2.731, 11.899], [5.3, 7.638, 11.756], [3.937, 6.743, 11.821], [2.15, 1.126, 5.998], [9.974, 0.565, 7.436], [9.91, 5.659, 6.406], [6.497, 2.114, 6.759], [3.172, 4.578, 9.98], [7.138, 0.727, 6.188], [8.211, 9.754, 11.065], [8.919, 4.444, 6.877], [8.658, 4.427, 8.496], [4.135, 9.626, 8.701], [7.326, 4.399, 9.422], [5.364, 9.16, 9.63], [0.765, 3.551, 11.728], [6.092, 4.233, 8.374], [1.667, 10.091, 11.895], [2.488, 2.455, 6.894], [8.942, 10.105, 8.254], [6.124, 3.7, 6.83], [1.508, 7.546, 6.116], [8.492, 1.073, 5.343], [7.103, 5.712, 10.333], [8.547, 0.129, 9.743], [9.539, 6.357, 10.176], [3.309, 4.565, 8.36], [6.03, 0.002, 5.242], [0.724, 1.404, 5.266], [4.301, 3.763, 10.84], [3.628, 2.812, 22.067], [5.378, 3.929, 22.348], [0.132, 5.339, 21.866], [5.372, 5.3, 23.817], [1.972, 8.067, 16.351], [7.148, 0.23, 19.615], [7.202, 5.27, 19.785], [7.131, 1.346, 23.458], [7.129, 0.09, 21.876], [8.886, 4.196, 20.357], [1.877, 0.05, 23.83], [5.398, 2.846, 18.194], [7.126, 8.063, 22.059], [7.102, 9.076, 18.287], [8.957, 1.443, 19.517], [0.131, 9.481, 18.152], [1.855, 8.274, 18.379], [3.594, 0.468, 19.602], [10.455, 5.347, 19.777], [9.934, 5.276, 16.562], [3.617, 5.34, 21.866], [8.67, 2.588, 17.702], [8.882, 3.928, 22.351], [8.875, 5.303, 23.818], [3.648, 5.186, 15.512], [5.429, 4.114, 20.246], [8.884, 0.05, 23.828], [5.379, 0.051, 23.831], [5.376, 9.181, 22.358], [3.807, 5.336, 19.739], [3.625, 0.088, 21.874], [7.043, 1.383, 17.829], [0.131, 2.813, 22.069], [3.622, 6.591, 23.452], [1.879, 3.93, 22.355], [0.099, 0.28, 19.786], [0.13, 0.091, 21.87], [0.125, 8.065, 22.062], [5.382, 2.493, 23.877], [1.871, 7.743, 23.881], [7.208, 3.989, 18.269], [4.117, 5.684, 13.014], [10.376, 1.509, 17.084], [3.63, 1.344, 23.458], [1.764, 1.415, 19.626], [8.691, 6.637, 19.474], [3.324, 7.088, 18.961], [1.881, 2.493, 23.885], [5.376, 7.741, 23.88], [0.452, 6.739, 18.333], [10.215, 5.849, 14.683], [7.124, 6.594, 23.447], [8.669, 6.866, 16.686], [7.121, 5.339, 21.862], [5.165, 8.246, 18.469], [8.877, 9.181, 22.354], [0.131, 1.342, 23.458], [5.405, 1.445, 19.787], [1.272, 4.392, 16.064], [8.928, 8.198, 18.114], [7.133, 2.814, 22.064], [8.872, 7.743, 23.879], [5.339, 9.442, 20.162], [1.865, 4.563, 20.095], [1.874, 9.181, 22.355], [3.624, 8.064, 22.068], [3.533, 9.526, 18.207], [5.535, 3.116, 16.102], [1.875, 5.301, 23.828], [8.88, 2.494, 23.884], [8.893, 9.435, 20.171], [0.125, 6.595, 23.451], [4.281, 3.098, 13.657], [5.695, 6.53, 19.34], [1.886, 3.09, 17.974], [3.768, 1.621, 17.779], [6.736, 3.992, 12.854], [9.055, 7.766, 14.296], [4.088, 1.581, 15.462], [5.381, 4.625, 14.594], [8.804, 4.419, 13.621], [9.331, 10.184, 12.154], [8.205, 6.48, 12.697], [9.125, 9.41, 16.003], [0.433, 8.277, 13.332], [10.226, 4.037, 18.255], [10.208, 1.141, 14.183], [0.284, 10.479, 15.791], [3.576, 8.212, 15.105], [1.787, 9.333, 20.204], [3.87, 4.205, 18.187], [1.84, 5.34, 14.337]]}, "structure_after_r2SCAN": {"cell_angstrom": [10.5, 10.5, 29.0], "elements": "O Si O O O Si Si Si Si O O Si O O O O Si O O O O O O Si O Si O O O O O Si O O O O Si O O Si O O Si O Si Si O O O Si Si Si Si O Si Si O Si O O O Si Si O O O O O O O O O O Hf O O O Hf Hf Hf O O O Hf O O O O Hf Hf Hf Hf O Hf Hf O O O O O Hf Hf O O O Hf Hf Hf O O O O O O O Hf O O O O O O O Hf O O Hf Hf Hf O O Hf O O O O Hf O O O O O O Hf O O Ca O O Ca Ca Po Ca O O O O O O Po Po O O Po", "tags": "10011101111111000001100011010111011110101011100001010001110100000111000122221112212121111111212211222121222122221112111221121212211122112211221211111111111111111111", "positions_angstrom": [[4.218, 10.071, 11.949], [4.524, 10.298, 5.778], [1.972, 4.996, 6.324], [3.142, 0.05, 9.609], [1.835, 4.067, 10.591], [4.392, 2.714, 11.869], [3.104, 3.962, 6.895], [9.7, 1.362, 12.631], [5.434, 9.245, 11.296], [0.641, 8.307, 10.475], [2.76, 10.706, 14.964], [1.242, 8.657, 11.935], [3.079, 1.838, 11.578], [7.581, 3.335, 10.473], [4.598, 0.019, 7.416], [3.506, 0.895, 5.115], [0.924, 6.164, 6.79], [7.426, 4.479, 6.172], [9.435, 8.549, 8.488], [10.514, 4.794, 12.396], [6.755, 10.034, 11.784], [1.912, 10.171, 6.72], [0.801, 6.593, 8.359], [9.848, 1.529, 6.123], [8.338, 4.226, 15.966], [8.165, 6.738, 11.036], [3.828, 8.836, 5.554], [8.301, 2.198, 12.678], [4.62, 3.964, 6.227], [1.819, 3.443, 13.36], [3.515, 6.204, 10.366], [10.344, 7.459, 9.349], [3.237, 8.404, 8.073], [5.782, 1.916, 11.672], [2.661, 7.869, 12.09], [0.209, 2.156, 11.637], [2.976, 0.288, 11.198], [7.57, 10.186, 7.372], [4.326, 8.375, 16.318], [2.565, 8.672, 6.598], [8.104, 8.328, 10.706], [9.697, 3.078, 6.529], [7.049, 2.885, 11.915], [5.273, 7.721, 11.82], [3.883, 6.853, 11.801], [2.15, 1.126, 5.998], [9.974, 0.565, 7.436], [9.91, 5.659, 6.406], [6.497, 2.114, 6.759], [3.223, 4.662, 9.969], [7.138, 0.727, 6.188], [8.195, 9.871, 11.064], [8.919, 4.444, 6.877], [8.658, 4.427, 8.496], [4.135, 9.626, 8.701], [7.319, 4.505, 9.394], [5.352, 9.198, 9.664], [0.975, 3.592, 11.904], [6.092, 4.233, 8.374], [1.606, 10.242, 11.799], [2.488, 2.455, 6.894], [8.942, 10.105, 8.254], [6.124, 3.7, 6.83], [1.508, 7.546, 6.116], [8.492, 1.073, 5.343], [7.048, 5.885, 10.199], [8.556, 0.201, 9.726], [9.523, 6.366, 10.206], [3.309, 4.565, 8.36], [6.03, 0.002, 5.242], [0.724, 1.404, 5.266], [4.41, 3.864, 10.744], [3.06, 3.31, 21.953], [4.81, 4.426, 22.234], [-0.436, 5.836, 21.752], [4.804, 5.797, 23.703], [1.289, 8.627, 16.26], [6.589, 0.636, 19.516], [6.622, 5.705, 19.654], [6.563, 1.843, 23.343], [6.561, 0.587, 21.762], [8.312, 4.659, 20.238], [1.309, 0.547, 23.715], [4.832, 3.166, 18.005], [6.558, 8.56, 21.944], [6.533, 9.469, 18.116], [8.374, 1.929, 19.519], [-0.454, 9.855, 18.094], [1.31, 8.693, 18.321], [3.032, 0.887, 19.498], [9.892, 5.794, 19.681], [9.562, 5.718, 16.506], [3.049, 5.837, 21.752], [8.12, 3.067, 17.673], [8.314, 4.425, 22.237], [8.307, 5.8, 23.704], [3.215, 4.781, 15.266], [4.886, 4.587, 20.166], [8.316, 0.548, 23.714], [4.811, 0.548, 23.717], [4.808, 9.678, 22.244], [3.282, 5.756, 19.603], [3.057, 0.586, 21.76], [6.561, 1.772, 17.785], [-0.437, 3.31, 21.954], [3.054, 7.088, 23.338], [1.311, 4.428, 22.24], [-0.506, 0.747, 19.67], [-0.438, 0.588, 21.756], [-0.443, 8.562, 21.947], [4.814, 2.99, 23.763], [1.303, 8.241, 23.767], [6.601, 4.418, 18.135], [3.9, 5.815, 13.022], [9.796, 1.876, 17.214], [3.062, 1.841, 23.343], [1.197, 1.823, 19.586], [8.152, 7.066, 19.291], [2.784, 7.52, 18.859], [1.313, 2.99, 23.771], [4.808, 8.238, 23.765], [-0.017, 7.077, 18.182], [9.972, 6.248, 14.683], [6.556, 7.091, 23.333], [8.219, 7.249, 16.51], [6.553, 5.836, 21.748], [4.591, 8.677, 18.294], [8.309, 9.678, 22.24], [-0.437, 1.839, 23.344], [4.836, 1.877, 19.662], [0.812, 4.513, 15.944], [8.344, 8.607, 17.914], [6.565, 3.311, 21.95], [8.304, 8.24, 23.764], [4.775, 9.879, 20.02], [1.322, 5.005, 19.989], [1.306, 9.678, 22.241], [3.056, 8.561, 21.953], [2.946, 9.954, 18.09], [5.139, 3.19, 15.973], [1.307, 5.798, 23.714], [8.312, 2.991, 23.77], [8.303, 9.905, 20.064], [-0.443, 7.092, 23.337], [4.343, 3.091, 13.45], [5.155, 6.955, 19.125], [1.345, 3.5, 18.015], [3.135, 2.048, 17.699], [6.656, 4.11, 12.887], [8.939, 8.121, 14.117], [3.035, 2.39, 15.226], [5.126, 4.664, 14.501], [8.684, 4.668, 13.646], [9.285, 10.342, 12.18], [8.124, 6.6, 12.614], [8.742, 9.78, 15.848], [0.516, 8.439, 13.33], [9.711, 4.454, 18.199], [10.244, 1.378, 14.142], [-0.108, 10.856, 15.982], [2.863, 8.783, 14.963], [1.22, 9.758, 20.098], [3.375, 4.63, 18.051], [1.513, 5.326, 14.198]]}, "run_times": ["melt and quench of 2 cells with the learned potential PET-MAD, 64 runs (164 atoms): 1,978 to 8,835 s each on 4 vCPUs (AMD EPYC, Intel Xeon).", "r²SCAN relaxation, 127 runs (164 atoms): 495 to 2,556 s each on 16 vCPUs (AMD EPYC, Intel Xeon).", "HSE06 single point, 4 runs (164 atoms): 1,406 to 2,789 s each on 16 vCPUs (Intel Xeon)."]}